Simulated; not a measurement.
{"formula": "BiB3O6", "space_group": "C2", "property": "relaxed structure and ground state", "method": {"name": "rVV10", "program": "VASP 6.6.1", "in_general": "The crystal is relaxed with density functional theory in VASP, a plane-wave PAW code, using rVV10, a nonlocal van der Waals functional, with spin. DFT starts from a learned potential's guess (PET-MAD or PET-OMat) where that lies near the starting structure, and from the starting structure too where the guess goes far. A few collinear magnetic orders are tried wherever a moment survives, and the relaxation keeps the starting symmetry unless such an order lowers it. All this is at 0 K, for perfectly ordered crystals, without zero-point energy, spin–orbit coupling or a Hubbard U. VASP gives the energies, forces and stresses, and our own optimiser moves the atoms and the cell, with the stress corrected for the finite cutoff.", "caveats": ["Spin–orbit coupling, which is left out, may narrow this gap. In our tests on 266 insulators with bismuth, pooled over methods from PBE and r²SCAN to hybrids and G₀W₀, it took 0.45 eV off the gap in the median, and up to 1.7."]}, "values": {"volume_Å3_per_atom": 11.36, "density_g_per_cm3": 4.93, "formation_energy_eV_per_atom": -2.259, "band_gap_eV": 3.53, "least_direct_gap_eV": 3.88, "magnetic_order": "none"}, "structure": {"cell": {"a": 7.262, "b": 4.922, "c": 6.58, "beta": 104.87}, "sites": [["Bi", "2a", 0, 0, 0], ["B", "2b", 0, 0.6843, 0.5], ["B", "4c", 0.2481, 0.5371, 0.3057], ["O", "4c", 0.0931, 0.8669, 0.6821], ["O", "4c", 0.1426, 0.5112, 0.4465], ["O", "4c", 0.2113, 0.6921, 0.1254]], "relaxed_in": "rVV10", "starting_structure": "a measured one from the Crystallography Open Database", "before_relaxation": {"space_group": "C2", "cell": {"a": 7.116, "b": 4.993, "c": 6.508, "beta": 105.62}, "sites": [["Bi", "2a", 0, 0, 0], ["B", "2b", 0, 0.709, 0.5], ["B", "4c", 0.248, 0.556, 0.306], ["O", "4c", 0.092, 0.885, 0.684], ["O", "4c", 0.146, 0.541, 0.451], ["O", "4c", 0.208, 0.706, 0.124]]}}, "measured": ["Measured at an unlisted temperature: a = 7.116 Å, b = 4.993 Å, c = 6.508 Å and β = 105.62° (Acta Crystallographica C 40, 343, 1984; COD 2018871). The relaxed volume is 2.1% larger. In the measured cell, the relaxed fractional coordinates put every atom within 0.10 Å of its measured place."], "notes_on_the_results": {"notes": ["Relaxed BiB₃O₆: space group C2, 10 atoms in the primitive cell, 11.36 Å³ per atom, 4.93 g/cm³", "Neighbours: Bi has 6 O (2 at 2.16, 2 at 2.45 and 2 at 2.62 Å, the nearest two 91° apart). B1 has 4 O (2 at 1.45 and 2 at 1.51 Å). B2 has 3 O (1 at 1.35, 1 at 1.38 and 1 at 1.41 Å). O1 has 2 B at 1.41 and 1.51 Å (126° apart) and 1 Bi at 2.45 Å. O2 has 2 B at 1.35 and 1.45 Å (133° apart). O3 has 1 B at 1.38 Å and 2 Bi at 2.16 and 2.62 Å.", "Formation energy: −2.259 eV per atom, from rhombohedral Bi (space group R-3m), α-rhombohedral B (space group R-3m) and O₂ molecules.", "Magnetism: no moments survive from a start with parallel spins.", "Band gap (rVV10): 3.53 eV, indirect, from the zone-boundary point k = (1, 0, −0.5) to the zone-boundary point k = (0, 0, 0.5). The least direct gap is 3.88 eV, at the zone-boundary point k = (0, 0, 0.5). Spin–orbit coupling, which is left out, may narrow this gap. In our tests on 266 insulators with bismuth, pooled over methods from PBE and r²SCAN to hybrids and G₀W₀, it took 0.45 eV off the gap in the median, and up to 1.7. Here k is in the reciprocal axes of the conventional cell."]}, "run_times": {"this_calculation": ["VASP, rVV10 single point, 2 runs (10 atoms): 30 s (48 k-points, spin-polarised, light settings) and 60 s (180 k-points) on 16 vCPUs.", "The learned potential PET-OMat, finite-difference Hessian to precondition DFT's relaxation (10 atoms): 14 s on 4 vCPUs (AMD EPYC).", "VASP, rVV10 relaxation (10 atoms, 48 k-points, 4 steps): 91 s on 16 vCPUs (AMD EPYC).", "VASP, rVV10 single point with band energies (10 atoms, 96 k-points, bands at 229 k-points): 1.8 min on 16 vCPUs (AMD EPYC).", "Together these used 78 vCPU-minutes."]}}